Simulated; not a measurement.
{"material": "amorphous Sb₁₃Te₃₇S₂₇Se₂₃", "nominal_atomic_percent": {"S": 27.0, "Sb": 13.0, "Se": 23.0, "Te": 37.0}, "how_its_cells_were_made": "A learned potential (a NEP) cooled 6 melts of about 100 atoms (starting temperature 1200 K) at 0.7 K/ps, under 0.3 GPa, and another, PET-MAD, annealed them. VASP, in r²SCAN+rVV10 without spin, then relaxed each glass's atoms and volume at 0 K. The melts were cooled under a load, which was chosen to bring six trial glasses near their measured densities. So fast a quench leaves more disorder than a real glass has, and the composition may really crystallise or unmix.", "cell": "Number 4 of 6. One cell's values scatter about the glass's.", "atoms_in_the_cell": {"S": 27, "Sb": 14, "Se": 23, "Te": 38}, "structure": {"method": "A learned potential's quench, last relaxed in r²SCAN+rVV10 by our DFT code.", "cubic_cell_side_angstrom": 14.745, "positions_angstrom": {"S": [[12.09, 10.49, 8.55], [4.32, 12.47, 7.96], [13.38, 10.89, 13.7], [9.62, 13.85, 9.43], [6.62, 4.89, 3.08], [10.45, 2.86, 14.01], [1.8, 9.99, 13.88], [3.72, 10.58, 14.09], [1.71, 4.44, 0.8], [7.86, 8.47, 10.56], [8.35, 8.16, 14.2], [1.77, 6.43, 9.44], [4.24, 2.07, 3.52], [13.12, 5.74, 0.31], [3.0, 6.78, 12.88], [13.54, 8.72, 10.64], [11.95, 6.26, 8.26], [7.32, 1.08, 4.61], [13.48, 2.5, 2.1], [0.23, 6.29, 3.35], [3.43, 7.57, 1.82], [14.06, 9.4, 1.95], [1.66, 1.46, 6.37], [8.42, 9.35, 2.43], [11.14, 11.55, 1.97], [7.44, 12.95, 6.65], [6.87, 11.5, 10.22]], "Sb": [[0.65, 6.82, 0.96], [5.04, 0.15, 4.92], [1.42, 4.11, 3.51], [8.67, 11.81, 8.47], [8.31, 0.51, 6.83], [11.98, 9.65, 0.58], [3.43, 14.46, 9.13], [2.04, 8.29, 11.16], [11.11, 8.93, 10.16], [5.3, 3.79, 4.93], [8.01, 10.03, 12.52], [14.25, 3.56, 14.67], [6.19, 13.18, 11.95], [0.27, 11.38, 0.73]], "Se": [[13.84, 7.47, 12.42], [7.99, 3.04, 10.12], [13.29, 4.86, 9.35], [2.46, 7.34, 7.58], [5.48, 4.66, 1.21], [5.95, 3.55, 9.07], [3.3, 5.44, 4.6], [2.63, 12.95, 11.42], [10.48, 10.67, 12.04], [5.66, 0.36, 10.36], [12.51, 1.22, 8.79], [4.76, 1.3, 7.2], [11.65, 7.8, 3.32], [5.8, 1.6, 13.23], [0.23, 13.25, 8.3], [8.25, 6.4, 11.25], [4.27, 9.32, 10.39], [10.59, 0.06, 5.42], [7.34, 9.3, 6.2], [10.07, 3.0, 3.62], [10.18, 3.24, 7.02], [9.62, 4.33, 9.04], [12.6, 13.17, 1.68]], "Te": [[12.15, 13.31, 9.0], [2.44, 9.62, 4.09], [13.03, 14.12, 12.49], [1.64, 14.63, 3.2], [9.25, 7.13, 2.89], [10.89, 1.03, 0.82], [6.65, 2.27, 0.81], [5.61, 12.55, 2.28], [1.66, 3.37, 7.85], [0.65, 2.26, 10.21], [14.02, 1.25, 5.68], [3.16, 10.37, 8.21], [8.73, 10.63, 4.48], [4.98, 8.84, 0.71], [13.84, 4.04, 5.79], [14.48, 12.76, 3.96], [11.31, 12.6, 6.35], [9.26, 5.03, 5.32], [3.13, 1.12, 13.55], [3.16, 13.2, 1.32], [8.86, 13.99, 12.47], [8.54, 14.33, 0.47], [0.86, 11.73, 10.18], [5.0, 10.52, 4.2], [11.73, 1.51, 11.24], [5.31, 6.99, 7.35], [12.75, 5.17, 11.81], [8.43, 7.23, 7.33], [11.76, 8.99, 5.65], [0.22, 0.16, 14.31], [2.33, 3.34, 12.11], [8.51, 4.25, 14.6], [5.37, 7.22, 13.13], [12.23, 4.26, 3.27], [5.28, 5.9, 9.84], [10.04, 6.78, 13.1], [1.06, 11.16, 5.97], [13.63, 7.48, 6.91]]}}, "density": {"method": "The volume that VASP's r²SCAN+rVV10 gave after the learned potential's quench.", "known_error": "It was about 4% under the measured density in 32 chalcogenide glasses and films.", "g_per_cm3": 4.78}, "thermal_conductivity": {"method": "Calculated by the harmonic theory of Allen and Feldman, in r²SCAN+rVV10 without spin, by our plane-wave PAW DFT code. That relaxed the cell's atoms again at its volume, to 0.003 eV/Å, and found its force constants by perturbation theory, at 300 eV and Γ. They were interpolated to 4×4×4 wavevectors. The long-ranged forces of the Born charges are left out in this cell, where the filled and empty levels at that k-point, which may be a defect's, lie within 0.5 eV, and the levels there are smeared by 0.05 eV. A mode's diffusivity sums its couplings to the others by the heat flux, and we gave that sum's delta function a Gaussian's standard deviation of 0.33 meV, which is four spacings of the lower half of the modes. The modes have Bose–Einstein statistics, and the structure is frozen at every temperature. Anharmonicity, the long free paths of sound waves, any electrons' heat and a film's interfaces are left out.", "known_error": "It usually reads low, and it failed its check on changes. For about 35 chalcogenide glasses and films at room temperature, it gave a median of about 0.75 of the measured value, and 0.6 to 1.15 for eight in ten. Most bulk selenides read about 0.7, as did Ge₂Sb₂Te₅, the best-measured film, while one laboratory's films and two Te-rich glasses mostly read high. It followed the changes among bulk Ge–Ga–Se glasses, but among like tellurides it did worse than assuming none. Other temperatures are unchecked, and many such glasses soften or crystallise below 600 K.", "at_300_k_w_per_m_k": 0.138, "along_x_y_and_z_at_300_k_w_per_m_k": [0.149, 0.134, 0.13], "by_temperature_w_per_m_k": {"100 K": 0.128, "150 K": 0.134, "200 K": 0.136, "250 K": 0.137, "300 K": 0.138, "400 K": 0.138, "500 K": 0.139, "600 K": 0.139}}, "run_times": ["r²SCAN+rVV10 relaxation, perturbation theory and Allen–Feldman sums in our DFT code (102 atoms): 970 s on 16 vCPUs (AMD EPYC)."]}